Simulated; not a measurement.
{"formula": "C5H10CuO6", "space_group": "P2_1", "property": "Bader charges", "method": {"name": "r²SCAN+rVV10, with Bader's analysis of the density", "program": "our DFT code", "known_error": "In our tests on over 100 crystals, our DFT code's and VASP's mean charges of an element differed by 0.01 e in the median, and by about 0.3 e at most, in perchlorates, where our DFT code's match a calculation with all the electrons."}, "notes": ["Sites are numbered by element in the order of the structure's list, and are given only where an element's atoms differ by 0.05 e or more.", "A Bader charge is not an oxidation state: in a salt it's usually smaller, and in an alloy it also counts how the atoms share the space.", "Our own script averages the atoms' charges, and gives any maximum of the density on a bond between two like atoms of a non-metal or metalloid to those atoms.", "The remaining notes are on the crystal's structure and ground state.", "r²SCAN binds monovalent Cu in oxides too weakly against divalent Cu and the metal, by about 0.1 eV for each Cu atom in our test against measurement. So it makes Cu₂O unstable against CuO and Cu, though the real one is stable.", "Without a U, the gap in r²SCAN+rVV10 of a compound with moments on an open d shell can be several times too narrow.", "r²SCAN+rVV10 can choose the wrong magnetic order, or give one to a crystal that really has none."], "caution": "The crystal's structure or ground state is in some doubt; see the notes after the results.", "values": {"mean_charges_e": {"Cu": 1.27, "H": 0.27, "C": 0.68, "O": -1.22}, "charges_of_unlike_sites_e": {"H1": 0.62, "H2": 0.64, "H3": 0.61, "H4": 0.59, "H5": 0.04, "H6": 0.04, "H7": 0.03, "H8": 0.03, "H9": 0.05, "H10": 0.01, "C1": 1.7, "C2": 0.04, "C3": -0.04, "C4": 0.0, "C5": 1.7}, "mean_basin_volumes_Å3": {"Cu": 10.0, "H": 4.4, "C": 6.9, "O": 15.3}}, "structure": {"cell": {"a": 7.053, "b": 5.501, "c": 9.532, "beta": 102.99}, "sites": [["Cu", "2a", 0.2146, -0.0165, 0.3969], ["H", "2a", -0.0247, 0.6783, 0.9037], ["H", "2a", 0.0605, 0.6845, 0.1395], ["H", "2a", 0.2333, 0.162, 0.0828], ["H", "2a", 0.1947, 0.5189, 0.2498], ["H", "2a", 0.2255, 0.2055, 0.793], ["H", "2a", 0.2877, 0.22, 0.6239], ["H", "2a", 0.2642, 0.8301, 0.9391], ["H", "2a", 0.3661, 0.5638, 0.8824], ["H", "2a", 0.4745, 0.1983, 0.7818], ["H", "2a", 0.488, 0.3251, 0.0648], ["C", "2a", 0.1172, 0.7786, 0.6445], ["C", "2a", 0.3201, 0.8591, 0.7268], ["C", "2a", 0.3272, 0.1396, 0.7309], ["C", "2a", 0.3684, 0.7613, 0.8799], ["C", "2a", 0.4667, 0.7715, 0.6403], ["O", "2a", 0.0147, 0.6564, 0.7129], ["O", "2a", 0.0557, 0.8337, 0.5146], ["O", "2a", 0.1057, 0.2082, 0.028], ["O", "2a", 0.1657, 0.6875, 0.2263], ["O", "2a", 0.3825, 0.1619, 0.2916], ["O", "2a", 0.4387, 0.8138, 0.5077]], "relaxed_in": "r²SCAN+rVV10", "starting_structure": "a measured one from the Crystallography Open Database"}, "ground_state": {"method": "r²SCAN+rVV10", "program": "our DFT code", "energy_above_hull_meV_per_atom": 119, "magnetic_order": "ferromagnetic", "kind_of_order_is_decided_in_this_method": false}, "notes_on_the_results": {"notes": ["The remaining notes are on the crystal's structure and ground state.", "Its volume ends 5% smaller than in the measured structure from which it began. The calculation leaves out thermal and zero-point expansion.", "The magnetic order is undecided, since the lowest states are too close to rank with confidence."]}, "run_times": {"this_property": ["Our DFT code, r²SCAN+rVV10 single point with Bader charges (44 atoms, 120 k-points, spin-polarised): 76 s on 16 vCPUs (AMD EPYC)."]}}